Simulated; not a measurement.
{"formula": "Ti3NbGa2", "space_group": "P-3m1", "property": "magnetic moments under pressure", "method": {"name": "r²SCAN, from cells of slightly less and more volume with the shape and atoms relaxed, at 0 K", "program": "dft", "known_error": "In our tests of r²SCAN on three strongly magnetic metals, the net moment's fall with pressure was within 12% of the measured one in two of them, but three times too small in YFe₂, and in 29 crystals whose d ln m/d ln V was 1 or more, another meta-GGA found no magnetic order in half, and typically differed by a factor of two in the rest."}, "caution": "The crystal's structure or ground state is in some doubt; see the notes after the results.", "values": {"log_moment_slope_with_log_volume": 5.51, "hydrostatic_bulk_modulus_GPa": 136}, "structure": {"cell": {"a": 4.538, "c": 5.419}, "sites": [["Ti", "1a", 0, 0, 0], ["Ti", "2d", "1/3", "2/3", 0.2708], ["Nb", "1b", 0, 0, 0.5], ["Ga", "2d", "1/3", "2/3", 0.7639]], "relaxed_in": "r²SCAN", "starting_structure": "a guess, made by putting other elements into another crystal's structure, and relaxing or resizing it with learned potentials"}, "ground_state": {"method": "r²SCAN", "program": "dft", "energy_above_hull_meV_per_atom": 0, "magnetic_order": "antiferromagnetic"}, "notes_on_the_results": {"notes": ["With 2% less and more volume (steps of 0.02 in ln V), and the shape and atoms relaxed, in the same magnetic order, the pressure changes by +2.82 and −2.60 GPa, which is a bulk modulus of 136 GPa. Each 1% of volume changes a by 0.30% and c by 0.39%.", "The integral of the spin density's size, which is 0.17 μB per atom, changes by −12.50% when squeezed and by +9.55% when stretched, so d ln m/d ln V is 5.51.", "The remaining notes are on the crystal's structure and ground state.", "DFT often gives a metal weak moments that the real one lacks, so this one's may not be real."]}, "run_times": {"this_property": ["r²SCAN relaxation in a fixed cell, 9 runs (12 atoms, 448 k-points, spin-polarised): from 26 s (3 steps) to 54 s (4 steps) on 16 vCPUs (AMD EPYC), summing to 6.2 min."]}}